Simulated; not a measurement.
{"formula": "BaWO4", "space_group": "P2_1/c", "property": "point defect", "of": {"defect": "K on Ba's site", "site": ["Ba", "4e", 0.4969, 0.5633, 0.8536]}, "method": {"name": "r²SCAN supercell at one k-point, searched from several starting structures in PBEsol, relaxed in VASP, given its energies by single points in our DFT code, corrected for its size, and set against HSE06's band edges", "program": "VASP 6.6.1 for the supercells' structures, with our DFT code for their energies, our DFT code for the band edges and the permittivity, and pydefect 0.10.1 for the correction", "known_error": "Twenty-four acceptors' levels were 0.26 eV from measured ones on average, and mostly too deep; formation energies were 0.5 eV off for Schottky and Frenkel pairs, nearly all in halides, and a like calculation of neutral oxygen vacancies was 0.8 eV off. All those tests but the oxygen vacancies' had VASP's energies for the supercells, and not our DFT code's. The cells weren't relaxed again in our DFT code, which would usually change the energies only slightly. A capture's relaxation and emission peak are more sensitive to that."}, "notes": ["Charges from +1 to −1 were calculated, in a supercell of 96 atoms whose images lie 10.4 Å apart. There, at one mean-value k-point, away from Γ, VASP relaxed eleven defect structures with PBEsol, and then, with r²SCAN, the best at each charge that the defect held. A relaxation stops, often at its first step in the second functional, once it is predicted to gain under 4 meV more in the first or 8 meV in the second, and that gain is counted. One that runs out of steps may have up to 50 meV left. The size correction (after Kumagai and Oba) uses a static permittivity of 13.5 to 18.4 by axis. Of two sites it is on the one that is lowest at a charge of −1, by 0.12 eV in PBEsol. Its other charges were started only there, and on another site its levels may differ.", "The remaining notes are on the crystal's structure and ground state.", "A real form can lie above another if it is made at high pressure or temperature. DFT can also misrank two forms, as r²SCAN puts rutile above anatase, and hcp Co above bcc.", "In a wide-gap oxide of Ti, V, Nb, Ta, Mo or W, the gap in r²SCAN is typically 0 to 15% below the measured edge of absorption, by our tests."], "caution": "Some of these results are doubtful; see the notes after them.", "values": {"host_band_gap_eV": 5.13, "stable_charges": [1, 0, -1], "transition_levels": [{"charges": "+1/0", "above_valence_band_eV": 1.04, "below_conduction_band_eV": 4.1}, {"charges": "0/-1", "above_valence_band_eV": 1.12, "below_conduction_band_eV": 4.01}], "formation_energy_with_fermi_level_at_valence_band_top_eV": {"+1": null, "0": 1.61, "-1": 2.74}, "formation_energy_with_fermi_level_in_mid_gap_eV": 0.17, "growth_for_these_energies": {"favours_the_defect": "most", "chemical_potentials_from_elements_at_0_K_eV": {"K": -3.3, "Ba": -6.61}, "in_equilibrium_with": ["O₂ gas at 1000 K and 1 bar", "solid K₂W₂O₇ from the Materials Project"]}, "unpaired_electrons": {"+1": null, "0": 1, "-1": 0}, "capture_of_a_carrier": {"charge_before": 0, "captures": "electron", "zero_phonon_line_eV": 4.01, "relaxation_energy_eV": 1.47, "mean_phonon_energy_meV": 59, "huang_rhys_factor": 24.8, "classical_barrier_to_nonradiative_capture_eV": 1.1, "emission_peak_if_radiative_eV": 2.54, "emission_width_at_300_K_eV": 0.77}}, "structure": {"cell": {"a": 7.513, "b": 7.168, "c": 14.758, "beta": 116.23}, "sites": [["Ba", "4e", -0.0002, 0.1539, 0.1574], ["Ba", "4e", 0.4969, 0.5633, 0.8536], ["W", "4e", 0.0112, 0.1563, 0.4186], ["W", "4e", 0.4269, 0.5546, 0.5838], ["O", "4e", 0.1237, 0.0736, 0.5746], ["O", "4e", 0.1437, 0.7515, 0.7056], ["O", "4e", 0.1606, 0.1358, 0.974], ["O", "4e", 0.1779, 0.0232, 0.3875], ["O", "4e", 0.2235, 0.7264, 0.5465], ["O", "4e", 0.3797, 0.0856, 0.1718], ["O", "4e", 0.374, 0.1885, 0.83], ["O", "4e", 0.4223, 0.635, 0.4464]], "relaxed_in": "r²SCAN", "starting_structure": "a calculated one from the Materials Project"}, "ground_state": {"method": "r²SCAN", "program": "our DFT code", "energy_above_hull_meV_per_atom": 35, "magnetic_order": "none"}, "notes_on_the_results": {"notes": ["Aligned by the mean electrostatic potential, HSE06's valence-band top lies 0.71 eV below r²SCAN's, and its conduction-band bottom 0.41 eV above r²SCAN's, whose gap is 4.02 eV with the supercell's settings. These values leave out spin–orbit coupling, which narrows the ground state's gap by 0.06 eV. Unless it is said below, a deep level stays put while those edges move, so its depth changes by that edge's shift.", "The formation energies and levels are from single points in our DFT code with r²SCAN, at the same k-point, on the structures that VASP relaxed: the perfect cell's and the defect's at charges of +1, 0 and −1. The elements' energies are our DFT code's too, as the chemical potentials are. The structures, the spins, the orbitals that decide which states count and the relaxation that follows a capture are VASP's. So are r²SCAN's own gap and band edges above, and the energy by which the perfect crystal traps a carrier, which therefore compares only roughly with the energies here.", "At a charge of −1, it has 8 O at 2.60 to 3.15 Å, where Ba had 8 O at 2.57 to 3.11 Å. At a charge of 0, with one unpaired electron and 86% of the atoms' spin on two O, it has 8 O at 2.67 to 3.14 Å, where Ba had 8 O at 2.57 to 3.11 Å. At a charge of +1, it has 7 O at 2.52 to 2.92 Å, where Ba had 8 O at 2.57 to 3.11 Å (of which 1 O is now 3.62 Å away), and lies 0.4 Å off the site, and one O atom has moved 1.4 Å off its site, and two O have formed a bond of 1.48 Å.", "At a charge of 0 the defect can capture an electron from the conduction-band bottom, which frees 4.01 eV. The atoms then move, by 4.8 amu^½ Å in mass-weighted distance, and give 1.47 eV to phonons, so the emission peaks at 2.54 eV. Of that relaxation, 0.28 eV is the correction for the cell's size, mostly for the ions' polarisation beyond it. The motion and its forces are only those within the cell. By the forces that set off that motion, the phonons' mean energy is 59 meV, and so the Huang–Rhys factor is 25. That makes the band 0.70 eV wide at half its height in the cold, and 0.77 eV at 300 K. The two states' parabolas cross 1.1 eV up, which is the classical barrier to capture without light. Any error in HSE06's gap passes into these energies. Stiff modes rule the phonons' mean energy, so the Huang–Rhys factor is a lower bound. The electron is taken from its band's edge, though by this method it first traps itself in this crystal, by 0.61 eV, which would lower the zero-phonon line by as much. In our tests in GaN, this method's emission peaks were 0.15 to 0.9 eV too low.", "O₂ is taken as no richer than at 1000 K and 1 bar, and all else is at 0 K. With the Fermi level less than 2.40 eV below the conduction-band bottom its energy is below zero, so it would form until it had pushed the Fermi level back.", "The charge 0 is stable by only 0.04 eV, which is within this method's error, so it may not be stable at all. This K has no valence electron left to give once the defect's charge is −1, so at +1 the further holes are on the host's atoms. Only the nearest neighbours are listed, so longer bonds may be left out. In such a compound of W, HSE06's gap may be too wide as well as too narrow, and the levels' depths err with it. The edges' error also passes into the formation energies of charged states, and of those with a shallow or localised carrier.", "With two or more holes, this defect may have a lower structure than the search found, since two O atoms can then bond, and not every pair was tried. So the values that this is likeliest to change aren't given, and the others are for the structures that were found.", "The remaining notes are on the crystal's structure and ground state.", "The crystal lies 35 meV per atom above another structure of this formula, one from the Materials Project in space group I4_1/a."]}, "run_times": {"this_property": ["Our DFT code, r²SCAN single point (48 atoms, 18 k-points): 12 s on 16 vCPUs (AMD EPYC).", "Our DFT code, r²SCAN single point, 4 runs (96 atoms, 1 k-point): from 48 s (charged cell) to 89 s (spin-polarised) on 4 vCPUs (Intel Xeon), summing to 4.5 min.", "Our DFT code, HSE06 single point with band energies (48 atoms, 8 k-points, bands at 1 k-point): 2.3 min on 32 vCPUs (AMD EPYC).", "Our DFT code, r²SCAN single point with band energies (48 atoms, 32 k-points, bands at 4 k-points): 16 s on 16 vCPUs (AMD EPYC).", "Our DFT code, r²SCAN DFPT Γ-point phonons, permittivity and Born charges with their ground state (48 atoms, 18 k-points, further k-points of its own for the field's response): 4.6 min on 16 vCPUs (AMD EPYC).", "pydefect, finite-size charge corrections, 12 runs: 2 to 4 s each on 4 vCPUs, summing to 36 s.", "Its runs, timed or not, include those on the perfect crystal, and any on an element, but not those behind its hull of competing phases."]}}